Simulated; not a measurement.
{"formula": "AgCrTiS4", "space_group": "P2/m", "property": "magnetic ground state among collinear orders", "method": {"name": "r²SCAN", "program": "dft", "known_error": "On insulators without a U in our tests, it told rightly whether a magnet has a net moment or is an antiferromagnet in 124 of 135, missed measured ordered moments by 0.4 μB on average, and gave an order to 9 of 22 that really have none. Its competing phases and elements may have used any of our builds. Put on one zero, their energies agreed within 0.13 meV per atom in nine of ten, but about one magnetic run in fifty ended in another state."}, "notes": ["The moments are spins alone, and a site's is that within a sphere whose radius is about 0.4 of its atom's shortest bond.", "A label such as S2 counts that element's sites, in the structure's order."], "caution": "Some of these results are doubtful; see the notes after them.", "values": {"magnetic_order": "antiferromagnetic", "kind_of_order_is_decided_in_this_method": true, "net_moment_μB_per_formula_unit": 0.0, "site_moments_μB": {"Cr": [2.71, -2.71], "S2": [0.04, -0.04]}, "list_of_orders": [{"order": "the ground state's order (spins opposed in none of the Cr–Cr pairs at 3.48 Å, all at 5.97 Å and all at 6.43 Å)", "energy_meV_per_magnetic_atom": -14.0}, {"order": "spins opposed in none of the Cr–Cr pairs at 3.48 Å, all at 5.97 Å and half at 6.43 Å", "energy_meV_per_magnetic_atom": -12.4}, {"order": "spins opposed in none of the Cr–Cr pairs at 3.48 Å, all at 5.97 Å and none at 6.43 Å", "energy_meV_per_magnetic_atom": -10.9}, {"order": "spins opposed in half of the Cr–Cr pairs at 3.48 Å, none at 5.97 Å and none at 6.43 Å", "energy_meV_per_magnetic_atom": -5.5}, {"order": "spins opposed in all of the Cr–Cr pairs at 3.48 Å, none at 5.97 Å and none at 6.43 Å", "energy_meV_per_magnetic_atom": -3.3}, {"order": "parallel spins", "energy_meV_per_magnetic_atom": 0}]}, "structure": {"cell": {"a": 5.958, "b": 3.479, "c": 6.441, "beta": 91.89}, "sites": [["Ag", "1a", 0, 0, 0], ["Cr", "1c", 0, 0, 0.5], ["Ti", "1h", 0.5, 0.5, 0.5], ["S", "2m", 0.3272, 0, 0.2854], ["S", "2n", 0.172, 0.5, 0.713]], "relaxed_in": "r²SCAN", "starting_structure": "a calculated one from the Materials Project"}, "ground_state": {"method": "r²SCAN", "program": "dft", "energy_above_hull_meV_per_atom": 13}, "notes_on_the_results": {"notes": ["By their coarse meshes of k-points, the list's energies can be several meV off.", "Another structure of this formula, one from the Materials Project in space group I2_12_12_1, lies 9 meV per atom below the crystal.", "Spins are parallel out to 3.48 Å, and opposed in all of the Cr–Cr pairs at 5.96 Å and in all at 6.44 Å. The spins form alternating (1 0 −1) layers, 4.4 Å apart.", "This is the lowest state found from 11 collinear starts. The list's distances and energies, per Cr, are from rougher runs with fewer k-points, on the structure relaxed from parallel spins. With the two compared states relaxed and with the full k-points, this state lies 14.2 meV per Cr below parallel spins. The list leaves out further states, from −3.0 up.", "Calculated moments can open a gap as narrow as this crystal's in one that is really a metal, as r²SCAN's do in TaSe₂, though a real gap may also be wider."]}}